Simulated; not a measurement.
{"material": "amorphous H₅₀Si₅₀ at 1.691 g/cm³", "family": "covalent amorphous films", "design": {"base": "Si", "second": "H", "second_percent": 50, "third": null, "third_percent": 0, "fourth": null, "fourth_percent": 0, "packing": 84}, "nominal_atomic_percent": {"H": 50.0, "Si": 50.0}, "method": "Learned potentials (NEPs) cooled 6 melts of about 152 atoms (starting temperature 2200 to 2400 K) at 4.9 to 85 K/ps, at the design's density. Of several coolings of each, the amorphous one of lowest energy was annealed by the learned potential PET-MAD. The amorphous ones were 6 from NEP89. r²SCAN+rVV10 then relaxed each glass's atoms at 0 K. Springs hindered gas molecules from forming while it was hot, and where there is Si they also hinder any O from bonding to C or H. The density is an input. So fast a quench leaves far more dangling bonds than a real film has, and the composition may really crystallise or unmix. VASP then calculated the cells in r²SCAN+rVV10 at one k-point, without spin. A cell counts as relaxed if no force is over 0.15 eV/Å. A learned potential proposes how the ions follow a strain or a field, and directions in which it slides are pinned. That can leave one cell's modulus a fifth too high. The moduli are Voigt's averages, an upper bound. Neighbours are counted within 0.4 Å of the sum of their covalent radii but not across four-membered rings, and their means are over the atoms other than hydrogen. The mean bond length averages each kind of bond's median, and leaves out bonds to hydrogen. The formation energy is from the elements' crystals and molecules, whose runs had their own cutoff and k-meshes, with no correction. The electrons' responses are plain r²SCAN's. The spectrum is of independent electrons on a finer mesh, with the empty bands raised by HSE06's shift. The index is at 633 nm, from ε∞ in a finite field, with that spectrum's dispersion. A defect's absorption can pull a cell's index below √ε∞.", "check_against_measurements": {"summary": "Against measurements on deposited films, at their measured densities, this method's mean error, and its root-mean-square error in a change, were: Young's modulus 15% high and 31% (9 cases, and 4 with no value); index 31% high and 76% (10 cases, and 7 with no value); dielectric constant κ 4% low and 23% (13 cases, and 1 with no value). Over amorphous materials of all sorts, they were 1% high and 2% for 50 bond lengths, and 1% high and 13% for 53 coordination numbers. The index did no better than predicting no change. No formation energy or thermal conductivity was compared.", "properties": {"Young's modulus": {"bar": "missed, with an error in a change of 31%, against a bar of 22% and 143% for predicting no change", "least_change_taken_as_resolved": "37%"}, "dielectric constant κ": {"bar": "missed, with an error in a change of 23%, against a bar of 15% and 40% for predicting no change", "least_change_taken_as_resolved": "27%"}, "mean bond length": {"bar": "missed, with an error in a change of 2.7% among films, against a bar of 2% and 22% for predicting no change", "least_change_taken_as_resolved": "4%"}, "mean coordination number": {"bar": "missed, with an error in a change of 13% (15% among films), against a bar of 10% and 69% for predicting no change", "least_change_taken_as_resolved": "17%"}}, "failed": {"refractive index": "an error in a change of 76%, against a bar of 3.5% and 18% for predicting no change"}}, "caution": "Some of these results are doubtful; see the notes after them.", "density_g_per_cm3": {"mean": 1.691, "standard_error": 0.0, "cells": 6}, "youngs_modulus_gpa": {"mean": 38.798, "standard_error": 1.485, "cells": 6}, "refractive_index": {"mean": 2.762, "standard_error": 0.05, "cells": 4}, "static_dielectric_constant": {"mean": 7.784, "standard_error": 0.248, "cells": 4}, "mean_coordination": {"mean": 3.985, "standard_error": 0.004, "cells": 6}, "mean_bond_length_angstrom": {"mean": 2.341, "standard_error": 0.003, "cells": 6}, "formation_energy_ev_per_atom": {"mean": 0.143, "standard_error": 0.006, "cells": 6}, "pressure_gpa": {"mean": 0.92, "standard_error": 0.249, "cells": 6}, "reuss_lower_bound_on_youngs_modulus_gpa": 35.916, "neighbours": {"H": {"Si": {"number": 1.007, "median_distance_angstrom": 1.489}}, "Si": {"H": {"number": 1.007, "median_distance_angstrom": 1.489}, "Si": {"number": 2.978, "median_distance_angstrom": 2.341}}}, "notes_on_the_results": {"remarks": ["The cells together hold free molecules, which a real film might lose: 1 H8Si3.", "HSE06's highest filled and lowest empty levels at Γ, which may be a defect's, lie 0.94, 2.32, 1.08, 2.82 eV apart in the cells. It puts the six levels on each side of the gap 0.48 eV further apart, on average, than r²SCAN does.", "The cells' own indices are 2.890, 2.765, 2.751, 2.641.", "These cells' mean spectrum absorbs at the index's wavelength (α is about 20,000 cm⁻¹), so that figure is the real part."]}, "run_times": ["melt and quenches on learned NEPs in LAMMPS, and an anneal on PET-MAD-S 1.6, 6 runs (152 atoms): 5,994 to 6,077 s each on 4 vCPUs (AMD EPYC).", "r²SCAN+rVV10 relaxation in VASP, 6 runs (152 atoms): 494 to 1,990 s each on 16 vCPUs (AMD EPYC).", "r²SCAN response to a field in VASP, 4 runs (152 atoms): 838 to 1,658 s each on 16 vCPUs (AMD EPYC).", "r²SCAN+rVV10 force constants in VASP, 4 runs (152 atoms): 364 to 670 s each on 16 vCPUs (AMD EPYC, Intel Xeon).", "r²SCAN+rVV10 elastic constants in VASP, 6 runs (152 atoms): 925 to 1,185 s each on 16 vCPUs (AMD EPYC).", "HSE06 levels in VASP, 4 runs (152 atoms): 97 to 198 s each on 16 vCPUs (AMD EPYC).", "r²SCAN optical spectrum in VASP, 4 runs (152 atoms): 312 to 417 s each on 16 vCPUs (AMD EPYC)."]}